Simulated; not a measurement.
{"formula": "BaNiF6", "space_group": "R-3m", "property": "orbital make-up of the electronic states", "method": {"name": "r²SCAN+U (U = 2.4 eV on Ni), with Löwdin's projections of the states", "program": "our DFT code", "known_error": "In our tests on eleven compounds of Cr to Ni, VASP's U, which acts on other orbitals than our DFT code's, gave the d states 1 to 9 points more of the valence edge, in one made the lowest empty state another band's, and moved the d states' centre up by up to 0.4 eV and the anion's p down by up to 0.6 in the five where those were compared, while another choice of orbitals often changes a share by 10 to 60% of itself."}, "notes": ["Our DFT code projects the states on free atoms' orbitals, made orthogonal by Löwdin's method, and our own script averages over energy, so counts and shares are approximate.", "A shell's centre is the mean energy of the middle 80% of its filled states, over all its element's atoms, and its marks are the means around their 10% and 90% points. Its count includes its share of the bonds, so a formally empty shell has one too.", "What a shell has below the lowest energy that is counted, as in the 2s bands of N, O and F, is left out, so its count can be short.", "Energies are from the valence-band top, and states are counted down to −12 eV, or −17 for Ba 5p. A shell may have gaps between its marks, so its centre is a mean and needn't be a level. Weight in a distant band can pull a mark far out, and the centre too.", "The U lowers the filled states of the shell that it acts on and raises the empty ones, so these figures depend on its size.", "The shares of the highest filled and the lowest empty state are means over any states that are degenerate with them. Those within 0.3 eV can differ, since a flatter band nearby can outweigh that state.", "The rest of the states lies in shells that aren't named, such as most elements' outer s, or in no orbital, as between the atoms. Most metals' empty p shells aren't projected on, so their neighbours' counts and shares take in part of that weight.", "The empty d shell of Ba is projected on for the shares, and not for the counts.", "The d shell of Ba is wide enough to take in part of the neighbours' states, so its weight in the filled states can be too high.", "These states are calculated without spin–orbit coupling, which would split Ba 5p.", "The remaining notes are on the crystal's structure and ground state.", "A crystal with this formula and space group has been made, but this one began from another, predicted structure, and needn't have the same arrangement of atoms.", "In a compound of low-spin Fe, Co or Ni without moments, the gap in r²SCAN+U can be too wide as well as too narrow."], "caution": "The crystal's structure or ground state is in some doubt; see the notes after the results.", "structure": {"cell": {"a": 5.173, "c": 14.16}, "sites": [["Ba", "3a", 0, 0, 0], ["Ni", "3b", 0, 0, 0.5], ["F", "18h", 0.1602, 0.8398, 0.427]], "relaxed_in": "r²SCAN+U (U = 2.4 eV on Ni)", "starting_structure": "a calculated one from the Alexandria database"}, "values": {"filled_shells": {"Ba 5p": {"electrons_per_atom": 6.0, "centre_eV": -8.8, "lower_mark_eV": -8.9, "upper_mark_eV": -8.3}, "Ni 3d": {"electrons_per_atom": 7.7, "centre_eV": -3.44, "lower_mark_eV": -4.5, "upper_mark_eV": -0.4}, "F 2p": {"electrons_per_atom": 5.6, "centre_eV": -1.69, "lower_mark_eV": -4.3, "upper_mark_eV": -0.3}}, "shares_within_0.3_eV_of_the_valence_band_top_percent": {"F 2p": 87, "Ni 3d": 12, "the rest": 1}, "shares_within_0.3_eV_of_the_conduction_band_bottom_percent": {"Ni 3d": 54, "F 2p": 42, "Ba 5d": 1, "the rest": 3}, "shares_of_the_highest_filled_state_percent": {"F 2p": 98, "Ni 3d": 1}, "shares_of_the_lowest_empty_state_percent": {"Ni 3d": 56, "F 2p": 39, "Ba 5d": 2, "the rest": 3}}, "ground_state": {"method": "r²SCAN+U", "program": "our DFT code", "energy_above_hull_meV_per_atom": 27, "magnetic_order": "none"}, "notes_on_the_results": {"notes": ["The highest energy at which Ba 5p holds most of the states is −8.64 eV, and the next band begins 3.90 eV above that.", "The remaining notes are on the crystal's structure and ground state.", "The crystal lies 27 meV per atom above another structure of this formula, one from the Materials Project in space group R-3m too but with its atoms arranged differently."]}, "run_times": {"this_property": ["Our DFT code, r²SCAN+U single point with density of states, 2 runs (8 atoms, 6×6×6 k-mesh, 13×13×13 k-mesh for the density of states): 10 to 11 s each on 16 vCPUs (Intel Xeon).", "Of these, the runs added for the analysis of the shells (methods run: r²SCAN+U) used 2.7 vCPU-minutes.", "Of these, the runs added for the analysis of the band edges (methods run: r²SCAN+U) used 2.9 vCPU-minutes.", "A calculation may also rest on runs that weren't added for it."]}}